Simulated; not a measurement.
{"material": "amorphous Sc₀.₈Ga₀.₂O₁.₅ on GaN", "family": "amorphous insulators on GaN and silicon carbide", "design": {"channel": "GaN", "host": "Sc", "guest": "Ga", "share": 0.2, "nitrogen": 0}, "what": "one periodic stack of amorphous Sc₀.₈Ga₀.₂O₁.₅ and GaN(0001), with two interfaces", "formula": "Ga129Sc37H18N120O78", "method": "Quenched from the melt with the learned potential PET-MAD, and partly relaxed in r²SCAN with the channel's inner planes held. The barriers use this stack's line-up, HSE06 edges for the channel, and dielectric-dependent PBE0 edges for the vibrating glass. The channel is two mirrored halves, whose backs are capped with hydrogen and face each other across a gap.", "check_against_measurements": {"summary": "Barriers for holes were compared with 18 photoemission values from three groups, mostly of simple oxides on GaN. A change of insulator within one group's values was 0.63 eV off, against 1.03 eV for predicting no change, but among the metal oxides alone it was hardly better than predicting no change. Barriers for electrons failed the same check (1.6 eV off, no better than no change), and oxynitrides, the interface's own dipole and the other properties are unchecked.", "properties": {"barrier for holes": {"bar": "missed, with an error in a change of 0.63 eV, where 0.5 was allowed and predicting no change gives 1.03", "least_change_taken_as_resolved": "0.65 eV"}}, "failed": {"barrier for electrons": "an error in a change of 1.63 eV, against a bar of 0.50 and 1.60 for predicting no change"}}, "known_limit": "Against 12 measured cases on GaN and SiC, ten of this method's conduction edges were within about 0.8 eV, as often high as low. MgO's was about 3 eV too low, and that of an oxide of Al and Ti 1.5 eV too high. So a change in the barrier for electrons between insulators was no better than predicting none.", "caveats": ["By our own rule, a cell is partly crystallised if its cations' strongest Bragg peak is over half a perfect crystal's. Glassy ones have 0.15 to 0.4 of it, and some lie between.", "The hybrid's gaps of these glasses can miss those of real films by about 2 eV either way. Silica's is 9.9 eV against a measured 8.9 (Afanas'ev and Stesmans, 2000), and MgO's barriers on GaN are 2.3 eV for holes and 0.1 for electrons, against a measured 1.2 and 2.8 (Supardan and colleagues, 2019)."], "quench_ps": 13.8, "partly_crystallised": false, "strongest_bragg_peak_of_the_cations": 0.315, "barriers_ev": {"electrons": 1.523, "holes": 1.099}, "r2scan_gap_at_one_k_point_ev": 2.388, "largest_force_left_ev_angstrom": 0.089, "structure_from_learned_potential": {"lattice_angstrom": [[9.567, 5.524, 0.0], [-9.567, 5.524, 0.0], [0.0, 0.0, 46.628]], "sites_fractional": [["Ga", 0.9973, 0.5002, 0.6011], ["Ga", 0.1642, 0.8327, 0.6035], ["Ga", 0.9959, 0.9987, 0.6007], ["Ga", 0.1624, 0.3359, 0.6006], ["Ga", 0.3319, 0.6678, 0.6015], ["Ga", 0.3337, 0.1679, 0.6006], ["Ga", 0.4981, 0.499, 0.6013], ["Ga", 0.6659, 0.8358, 0.6008], ["Ga", 0.5005, 0.0009, 0.6031], ["Ga", 0.6651, 0.3338, 0.6018], ["Ga", 0.8328, 0.6674, 0.6014], ["Ga", 0.8321, 0.1683, 0.6023], ["N", 0.1645, 0.6674, 0.5881], ["N", 0.3319, 0.9982, 0.5891], ["N", 0.1639, 0.1668, 0.588], ["N", 0.332, 0.5009, 0.588], ["N", 0.499, 0.8345, 0.5878], ["N", 0.5001, 0.3337, 0.5872], ["N", 0.6664, 0.6682, 0.5879], ["N", 0.8317, 0.0025, 0.5877], ["N", 0.6654, 0.1675, 0.5883], ["N", 0.8308, 0.5005, 0.5879], ["N", 0.9994, 0.8338, 0.588], ["N", 0.9953, 0.3337, 0.5872], ["Ga", 0.1665, 0.6671, 0.5463], ["Ga", 0.3331, 0.9991, 0.5467], ["Ga", 0.1662, 0.1667, 0.5461], ["Ga", 0.3333, 0.5002, 0.5461], ["Ga", 0.5, 0.8338, 0.5461], ["Ga", 0.5004, 0.3335, 0.5458], ["Ga", 0.6668, 0.6669, 0.5461], ["Ga", 0.8332, 0.0008, 0.5459], ["Ga", 0.6664, 0.1667, 0.5464], ["Ga", 0.833, 0.5, 0.5461], ["Ga", 0.0002, 0.8331, 0.5462], ["Ga", 0.9989, 0.3334, 0.5458], ["N", 0.0, 0.5, 0.5323], ["N", 0.1667, 0.8333, 0.5323], ["N", 0.0, 0.0, 0.5323], ["N", 0.1667, 0.3333, 0.5323], ["N", 0.3333, 0.6667, 0.5323], ["N", 0.3333, 0.1667, 0.5323], ["N", 0.5, 0.5, 0.5323], ["N", 0.6667, 0.8333, 0.5323], ["N", 0.5, 0.0, 0.5323], ["N", 0.6667, 0.3333, 0.5323], ["N", 0.8333, 0.6667, 0.5323], ["N", 0.8333, 0.1667, 0.5323], ["Ga", 0.0, 0.5, 0.4903], ["Ga", 0.1667, 0.8333, 0.4903], ["Ga", 0.0, 0.0, 0.4903], ["Ga", 0.1667, 0.3333, 0.4903], ["Ga", 0.3333, 0.6667, 0.4903], ["Ga", 0.3333, 0.1667, 0.4903], ["Ga", 0.5, 0.5, 0.4903], ["Ga", 0.6667, 0.8333, 0.4903], ["Ga", 0.5, 0.0, 0.4903], ["Ga", 0.6667, 0.3333, 0.4903], ["Ga", 0.8333, 0.6667, 0.4903], ["Ga", 0.8333, 0.1667, 0.4903], ["N", 0.1667, 0.6667, 0.4766], ["N", 0.3333, 1.0, 0.4766], ["N", 0.1667, 0.1667, 0.4766], ["N", 0.3333, 0.5, 0.4766], ["N", 0.5, 0.8333, 0.4766], ["N", 0.5, 0.3333, 0.4766], ["N", 0.6667, 0.6667, 0.4766], ["N", 0.8333, 1.0, 0.4766], ["N", 0.6667, 0.1667, 0.4766], ["N", 0.8333, 0.5, 0.4766], ["N", 0.0, 0.8333, 0.4766], ["N", 1.0, 0.3333, 0.4766], ["Ga", 0.1667, 0.6667, 0.4346], ["Ga", 0.3333, 1.0, 0.4346], ["Ga", 0.1667, 0.1667, 0.4346], ["Ga", 0.3333, 0.5, 0.4346], ["Ga", 0.5, 0.8333, 0.4346], ["Ga", 0.5, 0.3333, 0.4346], ["Ga", 0.6667, 0.6667, 0.4346], ["Ga", 0.8333, 1.0, 0.4346], ["Ga", 0.6667, 0.1667, 0.4346], ["Ga", 0.8333, 0.5, 0.4346], ["Ga", 0.0, 0.8333, 0.4346], ["Ga", 1.0, 0.3333, 0.4346], ["N", 0.0, 0.5, 0.4209], ["N", 0.1667, 0.8333, 0.4209], ["N", 0.0, 0.0, 0.4209], ["N", 0.1667, 0.3333, 0.4209], ["N", 0.3333, 0.6667, 0.4209], ["N", 0.3333, 0.1667, 0.4209], ["N", 0.5, 0.5, 0.4209], ["N", 0.6667, 0.8333, 0.4209], ["N", 0.5, 0.0, 0.4209], ["N", 0.6667, 0.3333, 0.4209], ["N", 0.8333, 0.6667, 0.4209], ["N", 0.8333, 0.1667, 0.4209], ["Ga", 0.0, 0.5, 0.3789], ["Ga", 0.1667, 0.8333, 0.3789], ["Ga", 0.0, 0.0, 0.3789], ["Ga", 0.1667, 0.3333, 0.3789], ["Ga", 0.3333, 0.6667, 0.3789], ["Ga", 0.3333, 0.1667, 0.3789], ["Ga", 0.5, 0.5, 0.3789], ["Ga", 0.6667, 0.8333, 0.3789], ["Ga", 0.5, 0.0, 0.3789], ["Ga", 0.6667, 0.3333, 0.3789], ["Ga", 0.8333, 0.6667, 0.3789], ["Ga", 0.8333, 0.1667, 0.3789], ["N", 0.1667, 0.6667, 0.3652], ["N", 0.3333, 1.0, 0.3652], ["N", 0.1667, 0.1667, 0.3652], ["N", 0.3333, 0.5, 0.3652], ["N", 0.5, 0.8333, 0.3652], ["N", 0.5, 0.3333, 0.3652], ["N", 0.6667, 0.6667, 0.3652], ["N", 0.8333, 1.0, 0.3652], ["N", 0.6667, 0.1667, 0.3652], ["N", 0.8333, 0.5, 0.3652], ["N", 0.0, 0.8333, 0.3652], ["N", 1.0, 0.3333, 0.3652], ["H", 0.3333, 1.0, 0.3433], ["H", 0.1667, 0.1667, 0.3433], ["H", 0.3333, 0.5, 0.3433], ["H", 0.5, 0.8333, 0.3433], ["H", 0.6667, 0.6667, 0.3433], ["H", 0.6667, 0.1667, 0.3433], ["H", 0.8333, 0.5, 0.3433], ["H", 0.0, 0.8333, 0.3433], ["H", 1.0, 0.3333, 0.3433], ["Ga", 0.0037, 0.4971, 0.9989], ["Ga", 0.1699, 0.8301, 0.0014], ["Ga", 0.0034, 0.9994, 0.0014], ["Ga", 0.1692, 0.3312, 0.0005], ["Ga", 0.3353, 0.6649, 0.0003], ["Ga", 0.3396, 0.1654, 0.9995], ["Ga", 0.5006, 0.4974, 0.0006], ["Ga", 0.6709, 0.8357, 0.0035], ["Ga", 0.5043, 0.9978, 0.9993], ["Ga", 0.6716, 0.3323, 0.9979], ["Ga", 0.8319, 0.6653, 0.9988], ["Ga", 0.8363, 0.1654, 0.9992], ["N", 0.1672, 0.6629, 0.0141], ["N", 0.3373, 0.9983, 0.0134], ["N", 0.1728, 0.166, 0.0137], ["N", 0.3348, 0.4985, 0.0139], ["N", 0.5004, 0.8321, 0.0144], ["N", 0.5061, 0.3334, 0.0134], ["N", 0.6675, 0.6643, 0.0141], ["N", 0.839, 0.0024, 0.0149], ["N", 0.6692, 0.1652, 0.013], ["N", 0.8366, 0.5004, 0.0121], ["N", 0.0009, 0.8297, 0.0134], ["N", 0.002, 0.3305, 0.0138], ["Ga", 0.1663, 0.6655, 0.0557], ["Ga", 0.3344, 0.0001, 0.0555], ["Ga", 0.168, 0.167, 0.0556], ["Ga", 0.3334, 0.4999, 0.0558], ["Ga", 0.4993, 0.8333, 0.056], ["Ga", 0.5013, 0.3333, 0.0553], ["Ga", 0.667, 0.6656, 0.056], ["Ga", 0.8346, 0.0013, 0.0563], ["Ga", 0.667, 0.1667, 0.0551], ["Ga", 0.8337, 0.4999, 0.0547], ["Ga", 0.9998, 0.8325, 0.0556], ["Ga", 0.0, 0.3327, 0.0555], ["N", 0.0, 0.5, 0.0694], ["N", 0.1667, 0.8333, 0.0694], ["N", 0.0, 0.0, 0.0694], ["N", 0.1667, 0.3333, 0.0694], ["N", 0.3333, 0.6667, 0.0694], ["N", 0.3333, 0.1667, 0.0694], ["N", 0.5, 0.5, 0.0694], ["N", 0.6667, 0.8333, 0.0694], ["N", 0.5, 0.0, 0.0694], ["N", 0.6667, 0.3333, 0.0694], ["N", 0.8333, 0.6667, 0.0694], ["N", 0.8333, 0.1667, 0.0694], ["Ga", 0.0, 0.5, 0.1114], ["Ga", 0.1667, 0.8333, 0.1114], ["Ga", 0.0, 0.0, 0.1114], ["Ga", 0.1667, 0.3333, 0.1114], ["Ga", 0.3333, 0.6667, 0.1114], ["Ga", 0.3333, 0.1667, 0.1114], ["Ga", 0.5, 0.5, 0.1114], ["Ga", 0.6667, 0.8333, 0.1114], ["Ga", 0.5, 0.0, 0.1114], ["Ga", 0.6667, 0.3333, 0.1114], ["Ga", 0.8333, 0.6667, 0.1114], ["Ga", 0.8333, 0.1667, 0.1114], ["N", 0.1667, 0.6667, 0.1251], ["N", 0.3333, 1.0, 0.1251], ["N", 0.1667, 0.1667, 0.1251], ["N", 0.3333, 0.5, 0.1251], ["N", 0.5, 0.8333, 0.1251], ["N", 0.5, 0.3333, 0.1251], ["N", 0.6667, 0.6667, 0.1251], ["N", 0.8333, 1.0, 0.1251], ["N", 0.6667, 0.1667, 0.1251], ["N", 0.8333, 0.5, 0.1251], ["N", 0.0, 0.8333, 0.1251], ["N", 1.0, 0.3333, 0.1251], ["Ga", 0.1667, 0.6667, 0.1671], ["Ga", 0.3333, 1.0, 0.1671], ["Ga", 0.1667, 0.1667, 0.1671], ["Ga", 0.3333, 0.5, 0.1671], ["Ga", 0.5, 0.8333, 0.1671], ["Ga", 0.5, 0.3333, 0.1671], ["Ga", 0.6667, 0.6667, 0.1671], ["Ga", 0.8333, 1.0, 0.1671], ["Ga", 0.6667, 0.1667, 0.1671], ["Ga", 0.8333, 0.5, 0.1671], ["Ga", 0.0, 0.8333, 0.1671], ["Ga", 1.0, 0.3333, 0.1671], ["N", 0.0, 0.5, 0.1808], ["N", 0.1667, 0.8333, 0.1808], ["N", 0.0, 0.0, 0.1808], ["N", 0.1667, 0.3333, 0.1808], ["N", 0.3333, 0.6667, 0.1808], ["N", 0.3333, 0.1667, 0.1808], ["N", 0.5, 0.5, 0.1808], ["N", 0.6667, 0.8333, 0.1808], ["N", 0.5, 0.0, 0.1808], ["N", 0.6667, 0.3333, 0.1808], ["N", 0.8333, 0.6667, 0.1808], ["N", 0.8333, 0.1667, 0.1808], ["Ga", 0.0, 0.5, 0.2228], ["Ga", 0.1667, 0.8333, 0.2228], ["Ga", 0.0, 0.0, 0.2228], ["Ga", 0.1667, 0.3333, 0.2228], ["Ga", 0.3333, 0.6667, 0.2228], ["Ga", 0.3333, 0.1667, 0.2228], ["Ga", 0.5, 0.5, 0.2228], ["Ga", 0.6667, 0.8333, 0.2228], ["Ga", 0.5, 0.0, 0.2228], ["Ga", 0.6667, 0.3333, 0.2228], ["Ga", 0.8333, 0.6667, 0.2228], ["Ga", 0.8333, 0.1667, 0.2228], ["N", 0.1667, 0.6667, 0.2365], ["N", 0.3333, 1.0, 0.2365], ["N", 0.1667, 0.1667, 0.2365], ["N", 0.3333, 0.5, 0.2365], ["N", 0.5, 0.8333, 0.2365], ["N", 0.5, 0.3333, 0.2365], ["N", 0.6667, 0.6667, 0.2365], ["N", 0.8333, 1.0, 0.2365], ["N", 0.6667, 0.1667, 0.2365], ["N", 0.8333, 0.5, 0.2365], ["N", 0.0, 0.8333, 0.2365], ["N", 1.0, 0.3333, 0.2365], ["H", 0.3333, 1.0, 0.2584], ["H", 0.1667, 0.1667, 0.2584], ["H", 0.3333, 0.5, 0.2584], ["H", 0.5, 0.8333, 0.2584], ["H", 0.6667, 0.6667, 0.2584], ["H", 0.6667, 0.1667, 0.2584], ["H", 0.8333, 0.5, 0.2584], ["H", 0.0, 0.8333, 0.2584], ["H", 1.0, 0.3333, 0.2584], ["O", 0.9015, 0.0501, 0.7398], ["O", 0.8396, 0.1555, 0.9594], ["O", 0.6745, 0.5097, 0.6848], ["O", 0.1941, 0.3345, 0.742], ["Sc", 0.5238, 0.0572, 0.8702], ["O", 0.0265, 0.3197, 0.7928], ["Sc", 0.1706, 0.6663, 0.6655], ["Sc", 0.8699, 0.1568, 0.7712], ["O", 0.4705, 0.4389, 0.7343], ["O", 0.575, 0.0528, 0.8172], ["O", 0.0062, 0.1369, 0.8617], ["O", 0.6728, 0.8412, 0.641], ["O", 0.4843, 0.3099, 0.9085], ["O", 0.8434, 0.047, 0.8063], ["Sc", 0.2399, 0.0388, 0.8904], ["O", 0.0801, 0.8474, 0.9031], ["Sc", 0.486, 0.3332, 0.6663], ["Sc", 0.7282, 0.887, 0.722], ["O", 0.9966, 0.1682, 0.6843], ["O", 0.3167, 0.6253, 0.7384], ["O", 0.6816, 0.1584, 0.9081], ["O", 0.8572, 0.4579, 0.8045], ["O", 0.5019, 0.1804, 0.6897], ["Sc", 0.0654, 0.6622, 0.8893], ["Sc", 0.1746, 0.2976, 0.8803], ["O", 0.3824, 0.7245, 0.852], ["O", 0.3926, 0.0057, 0.9085], ["Sc", 0.6814, 0.9835, 0.9348], ["Ga", 0.3952, 0.8098, 0.7289], ["Sc", 0.0288, 0.4661, 0.8271], ["O", 0.217, 0.609, 0.8037], ["O", 0.3381, 0.815, 0.6914], ["O", 0.8406, 0.3477, 0.6853], ["Sc", 0.3236, 0.0493, 0.7099], ["O", 0.3354, 0.1895, 0.6395], ["O", 0.8572, 0.2885, 0.8462], ["Sc", 0.4965, 0.8311, 0.665], ["O", 0.0117, 0.4732, 0.9599], ["O", 0.3322, 0.6884, 0.6407], ["Ga", 0.9613, 0.4878, 0.7116], ["Sc", 0.332, 0.1202, 0.822], ["O", 0.9085, 0.5088, 0.9063], ["O", 0.6633, 0.9893, 0.8623], ["O", 0.5142, 0.5008, 0.6403], ["O", 0.1706, 0.8277, 0.9611], ["O", 0.2116, 0.187, 0.8019], ["O", 0.5064, 0.9903, 0.9584], ["O", 0.2634, 0.1362, 0.7393], ["Ga", 0.6656, 0.9469, 0.8233], ["O", 0.3814, 0.9606, 0.7406], ["O", 0.6762, 0.8446, 0.9644], ["O", 0.397, 0.5173, 0.7843], ["O", 0.5149, 0.6742, 0.691], ["Sc", 0.3483, 0.3001, 0.7662], ["O", 0.3197, 0.6665, 0.961], ["Ga", 0.4772, 0.3529, 0.87], ["O", 0.3164, 0.9736, 0.8556], ["Sc", 0.2659, 0.7898, 0.8286], ["Sc", 0.4152, 0.6452, 0.888], ["O", 0.3099, 0.4584, 0.9095], ["O", 0.6692, 0.3359, 0.6422], ["Sc", 0.668, 0.548, 0.727], ["Sc", 0.8463, 0.1474, 0.8792], ["O", 0.4694, 0.5135, 0.8601], ["O", 0.0151, 0.9987, 0.9618], ["O", 0.7231, 0.2146, 0.7729], ["Sc", 0.0983, 0.1463, 0.7213], ["O", 0.5671, 0.7665, 0.8086], ["Sc", 0.655, 0.6651, 0.6633], ["O", 0.122, 0.4853, 0.6899], ["O", 0.834, 0.1663, 0.6428], ["O", 0.5559, 0.2529, 0.8514], ["O", 0.1793, 0.1651, 0.9135], ["O", 0.4977, 0.5038, 0.9605], ["O", 0.7997, 0.4848, 0.7365], ["O", 0.0154, 0.3105, 0.9096], ["O", 0.5629, 0.864, 0.7494], ["O", 0.4737, 0.2276, 0.7894], ["O", 0.5257, 0.0057, 0.6423], ["Sc", 0.3378, 0.485, 0.7099], ["O", 0.8456, 0.0201, 0.9124], ["Sc", 0.482, 0.0566, 0.7773], ["Sc", 0.5247, 0.1771, 0.935], ["O", 0.305, 0.9453, 0.8001], ["Sc", 0.187, 0.4854, 0.7675], ["Ga", 0.8359, 0.0082, 0.6638], ["O", 0.1349, 0.3242, 0.6395], ["Sc", 0.0103, 0.836, 0.9433], ["O", 0.1783, 0.3283, 0.9603], ["Ga", 0.8255, 0.498, 0.6615], ["Sc", 0.7041, 0.272, 0.8212], ["Sc", 0.0065, 0.1483, 0.9371], ["Ga", 0.9992, 0.3326, 0.6643], ["O", 0.0021, 0.4445, 0.7473], ["O", 0.8237, 0.8437, 0.6873], ["O", 0.9877, 0.4932, 0.6411], ["Sc", 0.64, 0.6807, 0.9428], ["O", 0.24, 0.67, 0.908], ["O", 0.0825, 0.6507, 0.8475], ["Sc", 0.3264, 0.829, 0.9385], ["O", 0.6887, 0.3203, 0.9584], ["O", 0.1397, 0.8142, 0.643], ["Sc", 0.1785, 0.4952, 0.9368], ["Sc", 0.1653, 0.1761, 0.6588], ["Ga", 0.839, 0.4106, 0.7669], ["Sc", 0.6556, 0.162, 0.6696], ["O", 0.5639, 0.768, 0.9143], ["O", 0.3059, 0.3139, 0.6868], ["Sc", 0.9985, 0.8338, 0.6684], ["O", 0.834, 0.6621, 0.6418], ["O", 0.6793, 0.9942, 0.6887], ["Sc", 0.8534, 0.3508, 0.932], ["O", 0.2916, 0.208, 0.861], ["O", 0.9831, 0.6419, 0.6882], ["O", 0.1368, 0.0095, 0.6904], ["O", 0.3747, 0.1838, 0.9604], ["O", 0.1769, 0.4033, 0.8429], ["Ga", 0.5419, 0.7013, 0.7708], ["Sc", 0.3486, 0.3269, 0.9373], ["Sc", 0.3761, 0.5721, 0.8257], ["O", 0.6891, 0.7173, 0.748], ["O", 0.9844, 0.9906, 0.6411], ["O", 0.824, 0.6889, 0.9584], ["Sc", 0.0571, 0.1969, 0.8214]]}, "structure_after_r2scan": {"lattice_angstrom": [[9.567, 5.524, 0.0], [-9.567, 5.524, 0.0], [0.0, 0.0, 46.628]], "sites_fractional": [["Ga", 0.9985, 0.5, 0.6011], ["Ga", 0.1651, 0.8327, 0.6036], ["Ga", 0.9969, 0.9987, 0.6009], ["Ga", 0.1631, 0.3358, 0.6009], ["Ga", 0.333, 0.6679, 0.6014], ["Ga", 0.3343, 0.1681, 0.6007], ["Ga", 0.4994, 0.4993, 0.6013], ["Ga", 0.667, 0.8355, 0.6008], ["Ga", 0.5014, 0.0008, 0.6031], ["Ga", 0.6662, 0.3338, 0.6017], ["Ga", 0.8338, 0.6674, 0.6015], ["Ga", 0.8331, 0.1684, 0.6023], ["N", 0.1654, 0.6674, 0.5881], ["N", 0.333, 0.9985, 0.5892], ["N", 0.1648, 0.1671, 0.5881], ["N", 0.3328, 0.5007, 0.5882], ["N", 0.5002, 0.8347, 0.5879], ["N", 0.5013, 0.334, 0.5873], ["N", 0.6676, 0.6685, 0.5879], ["N", 0.8329, 0.0026, 0.5878], ["N", 0.6666, 0.1676, 0.5884], ["N", 0.8321, 0.5006, 0.588], ["N", 0.0003, 0.8339, 0.5881], ["N", 0.9964, 0.3337, 0.5873], ["Ga", 0.1665, 0.6671, 0.5464], ["Ga", 0.3333, 0.9992, 0.5468], ["Ga", 0.1664, 0.1668, 0.5462], ["Ga", 0.3334, 0.5003, 0.5462], ["Ga", 0.5, 0.8339, 0.5462], ["Ga", 0.5006, 0.3336, 0.5459], ["Ga", 0.667, 0.667, 0.5461], ["Ga", 0.8334, 0.0008, 0.546], ["Ga", 0.6666, 0.1667, 0.5465], ["Ga", 0.833, 0.5, 0.5461], ["Ga", 0.0004, 0.8333, 0.5463], ["Ga", 0.9992, 0.3332, 0.5459], ["N", 0.0, 0.5, 0.5323], ["N", 0.1667, 0.8333, 0.5323], ["N", 0.0, 0.0, 0.5323], ["N", 0.1667, 0.3333, 0.5323], ["N", 0.3333, 0.6667, 0.5323], ["N", 0.3333, 0.1667, 0.5323], ["N", 0.5, 0.5, 0.5323], ["N", 0.6667, 0.8333, 0.5323], ["N", 0.5, 0.0, 0.5323], ["N", 0.6667, 0.3333, 0.5323], ["N", 0.8333, 0.6667, 0.5323], ["N", 0.8333, 0.1667, 0.5323], ["Ga", 0.0, 0.5, 0.4903], ["Ga", 0.1667, 0.8333, 0.4903], ["Ga", 0.0, 0.0, 0.4903], ["Ga", 0.1667, 0.3333, 0.4903], ["Ga", 0.3333, 0.6667, 0.4903], ["Ga", 0.3333, 0.1667, 0.4903], ["Ga", 0.5, 0.5, 0.4903], ["Ga", 0.6667, 0.8333, 0.4903], ["Ga", 0.5, 0.0, 0.4903], ["Ga", 0.6667, 0.3333, 0.4903], ["Ga", 0.8333, 0.6667, 0.4903], ["Ga", 0.8333, 0.1667, 0.4903], ["N", 0.1667, 0.6667, 0.4766], ["N", 0.3333, 1.0, 0.4766], ["N", 0.1667, 0.1667, 0.4766], ["N", 0.3333, 0.5, 0.4766], ["N", 0.5, 0.8333, 0.4766], ["N", 0.5, 0.3333, 0.4766], ["N", 0.6667, 0.6667, 0.4766], ["N", 0.8333, 1.0, 0.4766], ["N", 0.6667, 0.1667, 0.4766], ["N", 0.8333, 0.5, 0.4766], ["N", 0.0, 0.8333, 0.4766], ["N", 1.0, 0.3333, 0.4766], ["Ga", 0.1667, 0.6667, 0.4346], ["Ga", 0.3333, 1.0, 0.4346], ["Ga", 0.1667, 0.1667, 0.4346], ["Ga", 0.3333, 0.5, 0.4346], ["Ga", 0.5, 0.8333, 0.4346], ["Ga", 0.5, 0.3333, 0.4346], ["Ga", 0.6667, 0.6667, 0.4346], ["Ga", 0.8333, 1.0, 0.4346], ["Ga", 0.6667, 0.1667, 0.4346], ["Ga", 0.8333, 0.5, 0.4346], ["Ga", 0.0, 0.8333, 0.4346], ["Ga", 1.0, 0.3333, 0.4346], ["N", 0.0, 0.5, 0.4209], ["N", 0.1667, 0.8333, 0.4209], ["N", 0.0, 0.0, 0.4209], ["N", 0.1667, 0.3333, 0.4209], ["N", 0.3333, 0.6667, 0.4209], ["N", 0.3333, 0.1667, 0.4209], ["N", 0.5, 0.5, 0.4209], ["N", 0.6667, 0.8333, 0.4209], ["N", 0.5, 0.0, 0.4209], ["N", 0.6667, 0.3333, 0.4209], ["N", 0.8333, 0.6667, 0.4209], ["N", 0.8333, 0.1667, 0.4209], ["Ga", 0.0, 0.5, 0.3789], ["Ga", 0.1667, 0.8333, 0.3789], ["Ga", 0.0, 0.0, 0.3789], ["Ga", 0.1667, 0.3333, 0.3789], ["Ga", 0.3333, 0.6667, 0.3789], ["Ga", 0.3333, 0.1667, 0.3789], ["Ga", 0.5, 0.5, 0.3789], ["Ga", 0.6667, 0.8333, 0.3789], ["Ga", 0.5, 0.0, 0.3789], ["Ga", 0.6667, 0.3333, 0.3789], ["Ga", 0.8333, 0.6667, 0.3789], ["Ga", 0.8333, 0.1667, 0.3789], ["N", 0.1667, 0.6667, 0.3652], ["N", 0.3333, 1.0, 0.3652], ["N", 0.1667, 0.1667, 0.3652], ["N", 0.3333, 0.5, 0.3652], ["N", 0.5, 0.8333, 0.3652], ["N", 0.5, 0.3333, 0.3652], ["N", 0.6667, 0.6667, 0.3652], ["N", 0.8333, 1.0, 0.3652], ["N", 0.6667, 0.1667, 0.3652], ["N", 0.8333, 0.5, 0.3652], ["N", 0.0, 0.8333, 0.3652], ["N", 1.0, 0.3333, 0.3652], ["H", 0.3333, 1.0, 0.3433], ["H", 0.1667, 0.1667, 0.3433], ["H", 0.3333, 0.5, 0.3433], ["H", 0.5, 0.8333, 0.3433], ["H", 0.6667, 0.6667, 0.3433], ["H", 0.6667, 0.1667, 0.3433], ["H", 0.8333, 0.5, 0.3433], ["H", 0.0, 0.8333, 0.3433], ["H", 1.0, 0.3333, 0.3433], ["Ga", 0.001, 0.4973, 0.9989], ["Ga", 0.1671, 0.8308, 0.0014], ["Ga", 0.0016, 0.0008, 0.0015], ["Ga", 0.1669, 0.332, 0.0005], ["Ga", 0.3329, 0.6658, 0.0004], ["Ga", 0.3375, 0.1664, 0.9995], ["Ga", 0.4982, 0.498, 0.0005], ["Ga", 0.6687, 0.8363, 0.0035], ["Ga", 0.5018, 0.9985, 0.9993], ["Ga", 0.6694, 0.3325, 0.9979], ["Ga", 0.8292, 0.6658, 0.9987], ["Ga", 0.8338, 0.1658, 0.9992], ["N", 0.1648, 0.6637, 0.0141], ["N", 0.3351, 0.9989, 0.0134], ["N", 0.1712, 0.167, 0.0138], ["N", 0.3327, 0.4993, 0.014], ["N", 0.4983, 0.8328, 0.0144], ["N", 0.5044, 0.3342, 0.0133], ["N", 0.6654, 0.665, 0.0141], ["N", 0.8369, 0.0029, 0.0149], ["N", 0.667, 0.1655, 0.0131], ["N", 0.8344, 0.5011, 0.012], ["N", 0.9985, 0.8305, 0.0134], ["N", 0.9998, 0.331, 0.0138], ["Ga", 0.166, 0.6656, 0.0557], ["Ga", 0.3341, 0.0003, 0.0554], ["Ga", 0.1679, 0.1672, 0.0556], ["Ga", 0.3332, 0.5, 0.0557], ["Ga", 0.499, 0.8335, 0.056], ["Ga", 0.5012, 0.3335, 0.0552], ["Ga", 0.6667, 0.6658, 0.0559], ["Ga", 0.8344, 0.0015, 0.0562], ["Ga", 0.6668, 0.1666, 0.0551], ["Ga", 0.8334, 0.5001, 0.0547], ["Ga", 0.9993, 0.8324, 0.0555], ["Ga", 0.9998, 0.3329, 0.0554], ["N", 0.0, 0.5, 0.0694], ["N", 0.1667, 0.8333, 0.0694], ["N", 0.0, 0.0, 0.0694], ["N", 0.1667, 0.3333, 0.0694], ["N", 0.3333, 0.6667, 0.0694], ["N", 0.3333, 0.1667, 0.0694], ["N", 0.5, 0.5, 0.0694], ["N", 0.6667, 0.8333, 0.0694], ["N", 0.5, 0.0, 0.0694], ["N", 0.6667, 0.3333, 0.0694], ["N", 0.8333, 0.6667, 0.0694], ["N", 0.8333, 0.1667, 0.0694], ["Ga", 0.0, 0.5, 0.1114], ["Ga", 0.1667, 0.8333, 0.1114], ["Ga", 0.0, 0.0, 0.1114], ["Ga", 0.1667, 0.3333, 0.1114], ["Ga", 0.3333, 0.6667, 0.1114], ["Ga", 0.3333, 0.1667, 0.1114], ["Ga", 0.5, 0.5, 0.1114], ["Ga", 0.6667, 0.8333, 0.1114], ["Ga", 0.5, 0.0, 0.1114], ["Ga", 0.6667, 0.3333, 0.1114], ["Ga", 0.8333, 0.6667, 0.1114], ["Ga", 0.8333, 0.1667, 0.1114], ["N", 0.1667, 0.6667, 0.1251], ["N", 0.3333, 1.0, 0.1251], ["N", 0.1667, 0.1667, 0.1251], ["N", 0.3333, 0.5, 0.1251], ["N", 0.5, 0.8333, 0.1251], ["N", 0.5, 0.3333, 0.1251], ["N", 0.6667, 0.6667, 0.1251], ["N", 0.8333, 1.0, 0.1251], ["N", 0.6667, 0.1667, 0.1251], ["N", 0.8333, 0.5, 0.1251], ["N", 0.0, 0.8333, 0.1251], ["N", 1.0, 0.3333, 0.1251], ["Ga", 0.1667, 0.6667, 0.1671], ["Ga", 0.3333, 1.0, 0.1671], ["Ga", 0.1667, 0.1667, 0.1671], ["Ga", 0.3333, 0.5, 0.1671], ["Ga", 0.5, 0.8333, 0.1671], ["Ga", 0.5, 0.3333, 0.1671], ["Ga", 0.6667, 0.6667, 0.1671], ["Ga", 0.8333, 1.0, 0.1671], ["Ga", 0.6667, 0.1667, 0.1671], ["Ga", 0.8333, 0.5, 0.1671], ["Ga", 0.0, 0.8333, 0.1671], ["Ga", 1.0, 0.3333, 0.1671], ["N", 0.0, 0.5, 0.1808], ["N", 0.1667, 0.8333, 0.1808], ["N", 0.0, 0.0, 0.1808], ["N", 0.1667, 0.3333, 0.1808], ["N", 0.3333, 0.6667, 0.1808], ["N", 0.3333, 0.1667, 0.1808], ["N", 0.5, 0.5, 0.1808], ["N", 0.6667, 0.8333, 0.1808], ["N", 0.5, 0.0, 0.1808], ["N", 0.6667, 0.3333, 0.1808], ["N", 0.8333, 0.6667, 0.1808], ["N", 0.8333, 0.1667, 0.1808], ["Ga", 0.0, 0.5, 0.2228], ["Ga", 0.1667, 0.8333, 0.2228], ["Ga", 0.0, 0.0, 0.2228], ["Ga", 0.1667, 0.3333, 0.2228], ["Ga", 0.3333, 0.6667, 0.2228], ["Ga", 0.3333, 0.1667, 0.2228], ["Ga", 0.5, 0.5, 0.2228], ["Ga", 0.6667, 0.8333, 0.2228], ["Ga", 0.5, 0.0, 0.2228], ["Ga", 0.6667, 0.3333, 0.2228], ["Ga", 0.8333, 0.6667, 0.2228], ["Ga", 0.8333, 0.1667, 0.2228], ["N", 0.1667, 0.6667, 0.2365], ["N", 0.3333, 1.0, 0.2365], ["N", 0.1667, 0.1667, 0.2365], ["N", 0.3333, 0.5, 0.2365], ["N", 0.5, 0.8333, 0.2365], ["N", 0.5, 0.3333, 0.2365], ["N", 0.6667, 0.6667, 0.2365], ["N", 0.8333, 1.0, 0.2365], ["N", 0.6667, 0.1667, 0.2365], ["N", 0.8333, 0.5, 0.2365], ["N", 0.0, 0.8333, 0.2365], ["N", 1.0, 0.3333, 0.2365], ["H", 0.3333, 1.0, 0.2584], ["H", 0.1667, 0.1667, 0.2584], ["H", 0.3333, 0.5, 0.2584], ["H", 0.5, 0.8333, 0.2584], ["H", 0.6667, 0.6667, 0.2584], ["H", 0.6667, 0.1667, 0.2584], ["H", 0.8333, 0.5, 0.2584], ["H", 0.0, 0.8333, 0.2584], ["H", 1.0, 0.3333, 0.2584], ["O", 0.8999, 0.0496, 0.7405], ["O", 0.8338, 0.1547, 0.9595], ["O", 0.6763, 0.5097, 0.6849], ["O", 0.1957, 0.3397, 0.7409], ["Sc", 0.5144, 0.0548, 0.8702], ["O", 0.0158, 0.3086, 0.7917], ["Sc", 0.1734, 0.666, 0.6654], ["Sc", 0.8507, 0.1402, 0.7724], ["O", 0.4721, 0.4354, 0.735], ["O", 0.5705, 0.0545, 0.8171], ["O", 0.9971, 0.1344, 0.862], ["O", 0.6752, 0.8407, 0.6409], ["O", 0.4755, 0.3083, 0.9084], ["O", 0.8299, 0.0364, 0.8077], ["Sc", 0.2314, 0.0366, 0.8903], ["O", 0.0722, 0.847, 0.9032], ["Sc", 0.4902, 0.3338, 0.6658], ["Sc", 0.7277, 0.8877, 0.722], ["O", 0.9976, 0.1688, 0.6846], ["O", 0.3496, 0.64, 0.7434], ["O", 0.6742, 0.1561, 0.9082], ["O", 0.853, 0.456, 0.8044], ["O", 0.504, 0.1811, 0.6895], ["Sc", 0.0558, 0.6618, 0.8894], ["Sc", 0.1652, 0.2953, 0.8804], ["O", 0.3731, 0.7205, 0.8522], ["O", 0.3847, 0.0058, 0.9086], ["Sc", 0.6742, 0.9829, 0.9349], ["Ga", 0.4037, 0.8188, 0.7292], ["Sc", 0.0181, 0.4594, 0.8274], ["O", 0.2073, 0.6007, 0.8042], ["O", 0.3409, 0.8058, 0.6919], ["O", 0.8431, 0.3493, 0.6856], ["Sc", 0.3235, 0.0585, 0.7104], ["O", 0.3362, 0.1898, 0.6395], ["O", 0.8451, 0.2829, 0.846], ["Sc", 0.4992, 0.8301, 0.6648], ["O", 0.005, 0.4731, 0.9599], ["O", 0.3342, 0.6878, 0.6405], ["Ga", 0.9634, 0.4921, 0.7117], ["Sc", 0.325, 0.1138, 0.822], ["O", 0.8989, 0.5089, 0.9064], ["O", 0.6502, 0.9824, 0.8625], ["O", 0.5179, 0.5022, 0.6401], ["O", 0.1638, 0.8287, 0.9611], ["O", 0.2051, 0.1806, 0.8022], ["O", 0.4998, 0.9906, 0.9585], ["O", 0.2586, 0.1377, 0.7401], ["Ga", 0.6493, 0.9387, 0.8234], ["O", 0.3741, 0.9605, 0.7402], ["O", 0.6703, 0.8442, 0.9645], ["O", 0.3841, 0.5006, 0.7859], ["O", 0.5198, 0.6731, 0.6914], ["Sc", 0.3464, 0.3002, 0.7676], ["O", 0.3137, 0.6676, 0.9612], ["Ga", 0.4665, 0.3486, 0.8699], ["O", 0.3068, 0.9678, 0.8557], ["Sc", 0.2565, 0.7823, 0.8285], ["Sc", 0.4061, 0.6449, 0.8883], ["O", 0.3008, 0.4578, 0.9097], ["O", 0.6718, 0.336, 0.6422], ["Sc", 0.6684, 0.5509, 0.7272], ["Sc", 0.8358, 0.1427, 0.8788], ["O", 0.4585, 0.5094, 0.8606], ["O", 0.0097, 0.0003, 0.962], ["O", 0.7201, 0.2185, 0.7727], ["Sc", 0.0943, 0.1466, 0.722], ["O", 0.5423, 0.7632, 0.8066], ["Sc", 0.6591, 0.6657, 0.6632], ["O", 0.124, 0.4875, 0.6905], ["O", 0.8361, 0.167, 0.6428], ["O", 0.5441, 0.2481, 0.8514], ["O", 0.1715, 0.1643, 0.9137], ["O", 0.4931, 0.505, 0.9605], ["O", 0.8019, 0.4894, 0.7366], ["O", 0.0065, 0.3091, 0.9096], ["O", 0.5754, 0.8895, 0.7491], ["O", 0.4693, 0.2241, 0.7902], ["O", 0.5269, 0.0048, 0.6423], ["Sc", 0.345, 0.4834, 0.7106], ["O", 0.8381, 0.0179, 0.9126], ["Sc", 0.4773, 0.0534, 0.7771], ["Sc", 0.518, 0.1772, 0.935], ["O", 0.302, 0.9408, 0.8], ["Sc", 0.1823, 0.4789, 0.7683], ["Ga", 0.838, 0.0084, 0.6637], ["O", 0.1362, 0.3247, 0.6398], ["Sc", 0.004, 0.8379, 0.9434], ["O", 0.1726, 0.3292, 0.9605], ["Ga", 0.8283, 0.4985, 0.6615], ["Sc", 0.6938, 0.2718, 0.8206], ["Sc", 0.9993, 0.1485, 0.937], ["Ga", 0.0007, 0.3334, 0.6646], ["O", 0.0112, 0.4625, 0.7477], ["O", 0.8262, 0.844, 0.6875], ["O", 0.9902, 0.4933, 0.6411], ["Sc", 0.6335, 0.6813, 0.9427], ["O", 0.2311, 0.6699, 0.9083], ["O", 0.074, 0.6435, 0.8479], ["Sc", 0.3188, 0.8296, 0.9385], ["O", 0.6829, 0.3182, 0.9585], ["O", 0.1422, 0.8146, 0.643], ["Sc", 0.1726, 0.4967, 0.9371], ["Sc", 0.1677, 0.177, 0.6592], ["Ga", 0.8418, 0.4133, 0.7667], ["Sc", 0.6572, 0.1618, 0.6695], ["O", 0.5551, 0.7678, 0.9147], ["O", 0.3123, 0.3157, 0.6869], ["Sc", 0.0011, 0.8345, 0.6685], ["O", 0.8364, 0.6624, 0.6418], ["O", 0.681, 0.9935, 0.6882], ["Sc", 0.8472, 0.3503, 0.9317], ["O", 0.2815, 0.2043, 0.861], ["O", 0.9849, 0.6437, 0.688], ["O", 0.1379, 0.0125, 0.6906], ["O", 0.3688, 0.1847, 0.9604], ["O", 0.1659, 0.3956, 0.8425], ["Ga", 0.5203, 0.6973, 0.7686], ["Sc", 0.3412, 0.3268, 0.9372], ["Sc", 0.3658, 0.5651, 0.8259], ["O", 0.6741, 0.7149, 0.7479], ["O", 0.9866, 0.9913, 0.6412], ["O", 0.8184, 0.6901, 0.9584], ["Sc", 0.0496, 0.1912, 0.8214]]}, "definitions": "The barrier for holes is the channel's valence edge less the insulator's, and that for electrons is the insulator's conduction edge less the channel's. By our own rule, the glass's valence edge passes over one filled level for every 20 anions, which in oxides usually puts it 0.2 to 0.7 eV under the highest, and with nitrogen can put it further. Its conduction edge passes over up to as many empty levels that are spread over fewer than ten atoms.", "run_times": ["r²SCAN and HSE06 on the channel's crystal (4 atoms): 11 s on 16 vCPUs (Intel Xeon).", "melt, quench and vibrations of the glass with PET-MAD, 6 runs (110 atoms): 1,062 to 2,281 s each on 4 vCPUs (AMD EPYC, Intel Xeon).", "r²SCAN relaxation of the glass in the DFT code, 6 runs (110 atoms): 134 to 514 s each on 16 vCPUs (AMD EPYC, Intel Xeon).", "levels of the glass in the DFT code, once with HSE06 and twice with dielectric-dependent PBE0, 6 runs (110 atoms): 284 to 524 s each on 16 vCPUs (AMD EPYC, Intel Xeon).", "melt and quench of the insulator on the channel with PET-MAD, 10 runs (292 atoms): 1,107 to 1,439 s each on 16 vCPUs (AMD EPYC).", "r²SCAN relaxation of the stack in the DFT code, 10 runs (382 atoms): 378 to 1,199 s each on 16 vCPUs (Intel Xeon)."]}